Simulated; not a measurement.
{"material": "amorphous La₀.₇Al₀.₃O₀.₉₁N₀.₃₉ on Ge", "family": "amorphous insulators on silicon, germanium and other cubic channels", "design": {"channel": "Ge", "host": "La", "guest": "Al", "share": 0.3, "nitrogen": 0.3}, "what": "one periodic stack of amorphous La₀.₇Al₀.₃O₀.₉₁N₀.₃₉ and Ge(001), with two interfaces", "formula": "Al16La37Ge88N25O58", "method": "A stack is periodic, with two abrupt interfaces on Ge(001), and has no native oxide, interlayer, hydrogen or fixed charge. The insulator has just enough extra anions to take the electrons of the faces' cut bonds. The insulator was melted and quenched between the faces by the learned potential PET-MAD, with every mass set to 25 u, under restraints that keep the channel whole, its back bonds free of anions, the anions apart and the film unpolarised. Then r²SCAN relaxed it for up to about eight steps at one k-point, with the channel's inner planes held, and lined up the two sides by the potentials at their atoms. The insulator's edges are medians over 6 cells of the glass alone, which PET-MAD quenched and r²SCAN relaxed. They are from PBE0 with 1/ε∞ of exact exchange, in one snapshot of PET-MAD's zero-point and 300 K vibrations. The channel's edges are HSE06's at r²SCAN's lattice, with the valence edge raised as spin–orbit coupling raises r²SCAN's. The code is our DFT code, but for the channel's lattice and spin–orbit shift and the glass's ε∞, which are VASP's.", "check_against_measurements": {"summary": "This method failed its check, against internal photoemission from one group on 12 channels and photoemission from seven groups on silicon. Between channels, a change in the insulator's conduction edge over the channel's valence edge was 0.68 eV off (root mean square), where 0.5 was allowed and predicting no change gives 0.70. A change of insulator was 0.69 eV off for electrons, against 0.64, and 0.87 for holes, against 0.92. Without silica, both were about twice as far off as predicting no change. Against internal photoemission, the conduction edges of insulators other than silica lay 0.5 eV too low on silicon, on average, and 0.5 eV too high on germanium. Barriers for holes were 0.7 eV too high on average, and Al₂O₃'s and HfO₂'s on silicon 0.9 to 2.3 eV too high. Nine of the alloy channels weren't compared, SiGe among them. The channel's gap, which the barrier for electrons subtracts, is unchecked, as are the density, the permittivity and the bonds.", "properties": {}}, "caveats": ["The potential feels no long-range field, and it sets where the ions near the interface end up, and so the interface's dipole. Melting eight pairs again in r²SCAN moved their mean barriers by up to 0.7 eV, and the standard errors leave that out.", "A stack has a gap if r²SCAN gives it over 0.3 eV at its one k-point. The others are averaged in, and the mean is unsound if they are the majority.", "By our own rule, a cell is partly crystallised if its cations' strongest Bragg peak is over half a perfect crystal's. Glassy ones have 0.15 to 0.4 of it, and some lie between.", "The hybrid's gaps of these glasses can miss those of real films by about 2 eV either way. Silica's is 9.9 eV against a measured 8.9 (Afanas'ev and Stesmans, 2000)."], "against_photoemission": "This very pair wasn't compared. In the check's Hf₂La₂O₇ on Ge, the insulator's conduction edge over the channel's valence edge is 0.71 eV above one group's measured value, and the barrier for holes is 0.65 eV below what follows from that group's gap of the insulator. Nitrogen moves the valence edge, and this design may miss by another amount.", "this_stack": {"electron_barrier_ev": null, "hole_barrier_ev": null, "r2scan_gap_at_one_k_point_ev": 0.042}, "mean_of_all_stacks": {"electron_barrier_ev": null, "hole_barrier_ev": null, "percent_with_a_gap": 20.0}, "partly_crystallised": false, "strongest_bragg_peak_of_the_cations": 0.208, "mean_atom_of_the_channel_faces": {"bonds_to_insulator_anions": 1.875, "bonds_to_insulator_cations": 0.125, "bonds_along_the_face": 0.0, "share_with_under_four_bonds": 0.125}, "largest_force_left_ev_angstrom": 0.335, "quench_ps": 14.1, "structure_from_learned_potential": {"lattice_angstrom": [[11.361, 0.0, 0.0], [0.0, 11.361, 0.0], [0.0, 0.0, 33.131]], "sites_fractional": [["Ge", 0.0254, 0.0425, 0.4243], ["Ge", 0.2447, 0.2265, 0.4447], ["Ge", 0.036, 0.527, 0.4342], ["Ge", 0.2164, 0.7596, 0.4382], ["Ge", 0.5524, 0.0298, 0.429], ["Ge", 0.7404, 0.2537, 0.4226], ["Ge", 0.5062, 0.5194, 0.4321], ["Ge", 0.7464, 0.704, 0.4371], ["Ge", 0.1468, 0.3751, 0.3928], ["Ge", 0.3776, 0.1242, 0.3922], ["Ge", 0.1239, 0.8844, 0.3854], ["Ge", 0.3727, 0.6476, 0.3911], ["Ge", 0.6048, 0.3743, 0.3832], ["Ge", 0.88, 0.1434, 0.3821], ["Ge", 0.6406, 0.8646, 0.3896], ["Ge", 0.8888, 0.6219, 0.3865], ["Ge", 0.013, 0.2653, 0.3437], ["Ge", 0.2572, 0.0017, 0.3447], ["Ge", 0.0018, 0.7548, 0.3432], ["Ge", 0.2585, 0.5069, 0.3465], ["Ge", 0.4895, 0.2429, 0.3425], ["Ge", 0.7559, 0.9997, 0.3443], ["Ge", 0.5029, 0.7556, 0.3448], ["Ge", 0.7489, 0.4992, 0.3443], ["Ge", 0.125, 0.125, 0.3], ["Ge", 0.375, 0.375, 0.3], ["Ge", 0.125, 0.625, 0.3], ["Ge", 0.375, 0.875, 0.3], ["Ge", 0.625, 0.125, 0.3], ["Ge", 0.875, 0.375, 0.3], ["Ge", 0.625, 0.625, 0.3], ["Ge", 0.875, 0.875, 0.3], ["Ge", 0.0, 0.0, 0.2572], ["Ge", 0.25, 0.25, 0.2572], ["Ge", 0.0, 0.5, 0.2572], ["Ge", 0.25, 0.75, 0.2572], ["Ge", 0.5, 0.0, 0.2572], ["Ge", 0.75, 0.25, 0.2572], ["Ge", 0.5, 0.5, 0.2572], ["Ge", 0.75, 0.75, 0.2572], ["Ge", 0.125, 0.375, 0.2143], ["Ge", 0.375, 0.125, 0.2143], ["Ge", 0.125, 0.875, 0.2143], ["Ge", 0.375, 0.625, 0.2143], ["Ge", 0.625, 0.375, 0.2143], ["Ge", 0.875, 0.125, 0.2143], ["Ge", 0.625, 0.875, 0.2143], ["Ge", 0.875, 0.625, 0.2143], ["Ge", 0.0, 0.25, 0.1715], ["Ge", 0.25, 0.0, 0.1715], ["Ge", 0.0, 0.75, 0.1715], ["Ge", 0.25, 0.5, 0.1715], ["Ge", 0.5, 0.25, 0.1715], ["Ge", 0.75, 0.0, 0.1715], ["Ge", 0.5, 0.75, 0.1715], ["Ge", 0.75, 0.5, 0.1715], ["Ge", 0.125, 0.125, 0.1286], ["Ge", 0.375, 0.375, 0.1286], ["Ge", 0.125, 0.625, 0.1286], ["Ge", 0.375, 0.875, 0.1286], ["Ge", 0.625, 0.125, 0.1286], ["Ge", 0.875, 0.375, 0.1286], ["Ge", 0.625, 0.625, 0.1286], ["Ge", 0.875, 0.875, 0.1286], ["Ge", 0.0017, 0.9992, 0.0849], ["Ge", 0.2582, 0.2425, 0.0838], ["Ge", 0.0024, 0.4977, 0.0851], ["Ge", 0.2513, 0.7483, 0.0852], ["Ge", 0.5001, 0.0002, 0.0822], ["Ge", 0.7494, 0.2483, 0.0841], ["Ge", 0.5014, 0.4966, 0.0855], ["Ge", 0.7521, 0.7463, 0.0862], ["Ge", 0.1313, 0.3722, 0.0435], ["Ge", 0.3865, 0.1284, 0.0344], ["Ge", 0.1314, 0.8757, 0.0428], ["Ge", 0.3765, 0.6224, 0.0428], ["Ge", 0.6141, 0.364, 0.0413], ["Ge", 0.8771, 0.1221, 0.0407], ["Ge", 0.6261, 0.8644, 0.0422], ["Ge", 0.8765, 0.6219, 0.0434], ["Ge", 0.0313, 0.2305, 0.9996], ["Ge", 0.2299, 0.0138, 0.9953], ["Ge", 0.9853, 0.767, 0.0026], ["Ge", 0.2758, 0.4745, 0.0004], ["Ge", 0.4894, 0.2695, 0.9851], ["Ge", 0.7753, 0.9625, 0.0], ["Ge", 0.5219, 0.7163, 0.9982], ["Ge", 0.727, 0.5144, 0.004], ["O", 0.4286, 0.1166, 0.5538], ["N", 0.9497, 0.4875, 0.8582], ["La", 0.66, 0.7319, 0.7925], ["La", 0.2896, 0.7218, 0.732], ["La", 0.4772, 0.4754, 0.7079], ["La", 0.6093, 0.5938, 0.5201], ["La", 0.9422, 0.6451, 0.5209], ["N", 0.1214, 0.1286, 0.4583], ["La", 0.5708, 0.1972, 0.5162], ["O", 0.9771, 0.2937, 0.9533], ["La", 0.9875, 0.2713, 0.6454], ["La", 0.1094, 0.1217, 0.7936], ["O", 0.2177, 0.521, 0.95], ["O", 0.2656, 0.7269, 0.8643], ["N", 0.6268, 0.1709, 0.6335], ["N", 0.7743, 0.7464, 0.4894], ["O", 0.4504, 0.7696, 0.9532], ["N", 0.4268, 0.5296, 0.4797], ["O", 0.0998, 0.7984, 0.7353], ["La", 0.505, 0.2549, 0.8743], ["Al", 0.4146, 0.245, 0.7847], ["O", 0.2406, 0.9369, 0.9476], ["La", 0.3151, 0.1336, 0.6078], ["O", 0.2379, 0.0333, 0.7402], ["Al", 0.51, 0.2276, 0.668], ["O", 0.7701, 0.5573, 0.5629], ["O", 0.1657, 0.9596, 0.8281], ["La", 0.1089, 0.968, 0.5122], ["O", 0.8255, 0.6289, 0.7143], ["O", 0.105, 0.8602, 0.6399], ["O", 0.8677, 0.1175, 0.8935], ["O", 0.8446, 0.6444, 0.9059], ["La", 0.2777, 0.6521, 0.5214], ["La", 0.0802, 0.7725, 0.8226], ["O", 0.4885, 0.0553, 0.8802], ["O", 0.0917, 0.1929, 0.8624], ["O", 0.0667, 0.3398, 0.7977], ["O", 0.2708, 0.6943, 0.599], ["N", 0.3777, 0.3812, 0.9741], ["O", 0.1329, 0.1926, 0.6911], ["O", 0.4348, 0.7886, 0.6875], ["O", 0.7517, 0.3336, 0.7858], ["N", 0.3927, 0.116, 0.6763], ["N", 0.8621, 0.7514, 0.821], ["La", 0.9896, 0.4992, 0.9292], ["Al", 0.2745, 0.1596, 0.7101], ["N", 0.5358, 0.3906, 0.5414], ["O", 0.5017, 0.9288, 0.6001], ["Al", 0.1764, 0.8181, 0.5949], ["O", 0.9565, 0.9506, 0.4616], ["O", 0.0334, 0.7019, 0.955], ["Al", 0.2244, 0.2728, 0.8626], ["O", 0.8244, 0.4184, 0.6352], ["La", 0.8119, 0.9415, 0.8476], ["La", 0.6451, 0.5258, 0.9095], ["La", 0.3924, 0.9669, 0.8251], ["O", 0.628, 0.5299, 0.754], ["Al", 0.889, 0.7898, 0.9235], ["La", 0.7168, 0.773, 0.6862], ["O", 0.1647, 0.284, 0.6012], ["La", 0.8769, 0.2844, 0.8422], ["O", 0.8956, 0.6681, 0.6257], ["Al", 0.7697, 0.1046, 0.6544], ["O", 0.587, 0.3012, 0.7088], ["O", 0.4145, 0.8296, 0.7752], ["O", 0.4677, 0.7191, 0.5467], ["N", 0.2641, 0.8395, 0.4833], ["La", 0.7916, 0.4234, 0.7149], ["La", 0.2601, 0.4618, 0.6192], ["La", 0.0069, 0.6585, 0.6862], ["La", 0.4645, 0.7371, 0.6207], ["N", 0.686, 0.5565, 0.8381], ["O", 0.4897, 0.1062, 0.778], ["Al", 0.3886, 0.4022, 0.5136], ["N", 0.3062, 0.2779, 0.4908], ["O", 0.4444, 0.4738, 0.8955], ["La", 0.5738, 0.914, 0.9173], ["Al", 0.8748, 0.5296, 0.6017], ["N", 0.8847, 0.866, 0.9758], ["Al", 0.8594, 0.1095, 0.5675], ["O", 0.9313, 0.2325, 0.5481], ["O", 0.8889, 0.1017, 0.8008], ["O", 0.6031, 0.87, 0.8409], ["N", 0.4962, 0.3622, 0.8105], ["N", 0.7017, 0.0671, 0.5543], ["La", 0.6168, 0.3974, 0.6084], ["La", 0.7761, 0.2218, 0.9457], ["La", 0.0659, 0.0486, 0.9104], ["O", 0.2395, 0.9489, 0.5735], ["La", 0.905, 0.8759, 0.6084], ["O", 0.1429, 0.5767, 0.7984], ["N", 0.9034, 0.092, 0.6215], ["Al", 0.8408, 0.6112, 0.8505], ["N", 0.6637, 0.1344, 0.4493], ["N", 0.2109, 0.4343, 0.8675], ["N", 0.9383, 0.4729, 0.4759], ["O", 0.7007, 0.3181, 0.8911], ["O", 0.6661, 0.9005, 0.7388], ["O", 0.9007, 0.8528, 0.6823], ["La", 0.0823, 0.3395, 0.5316], ["Al", 0.6372, 0.441, 0.7997], ["La", 0.0541, 0.9704, 0.6976], ["O", 0.3062, 0.1986, 0.823], ["O", 0.9941, 0.44, 0.7017], ["O", 0.0753, 0.7784, 0.5554], ["O", 0.7569, 0.8605, 0.9069], ["N", 0.6299, 0.6172, 0.9782], ["O", 0.9231, 0.9777, 0.5444], ["Al", 0.6196, 0.0313, 0.6024], ["O", 0.79, 0.445, 0.9599], ["Al", 0.3145, 0.4153, 0.9195], ["O", 0.3496, 0.5451, 0.7589], ["La", 0.3567, 0.5475, 0.8312], ["La", 0.4223, 0.9213, 0.5315], ["Al", 0.0879, 0.465, 0.8316], ["La", 0.248, 0.7394, 0.9303], ["La", 0.1631, 0.4254, 0.74], ["O", 0.0068, 0.4968, 0.5736], ["O", 0.2204, 0.5601, 0.6853], ["O", 0.6866, 0.038, 0.9635], ["N", 0.1177, 0.6429, 0.4623], ["La", 0.7254, 0.1353, 0.7549], ["O", 0.9941, 0.8599, 0.8896], ["N", 0.1157, 0.1126, 0.979], ["O", 0.541, 0.9699, 0.4793], ["La", 0.4713, 0.9651, 0.7208], ["N", 0.4264, 0.3573, 0.6424], ["O", 0.3167, 0.2608, 0.9051], ["O", 0.7126, 0.9497, 0.6398], ["Al", 0.795, 0.4414, 0.4542], ["O", 0.5783, 0.5844, 0.6506], ["O", 0.2755, 0.4609, 0.547], ["N", 0.8308, 0.1756, 0.7005], ["N", 0.6723, 0.5538, 0.4478], ["La", 0.7707, 0.9594, 0.4921], ["O", 0.3195, 0.2783, 0.7428]]}, "structure_after_r2scan": {"lattice_angstrom": [[11.361, 0.0, 0.0], [0.0, 11.361, 0.0], [0.0, 0.0, 33.131]], "sites_fractional": [["Ge", 0.0211, 0.0464, 0.4246], ["Ge", 0.2465, 0.2266, 0.4443], ["Ge", 0.0257, 0.5326, 0.4363], ["Ge", 0.2009, 0.7686, 0.4404], ["Ge", 0.5449, 0.0321, 0.4287], ["Ge", 0.7349, 0.2557, 0.4249], ["Ge", 0.501, 0.5234, 0.4324], ["Ge", 0.74, 0.7039, 0.4385], ["Ge", 0.1384, 0.3819, 0.3922], ["Ge", 0.3747, 0.1268, 0.3898], ["Ge", 0.1175, 0.8862, 0.3843], ["Ge", 0.3653, 0.65, 0.3902], ["Ge", 0.6039, 0.3776, 0.3829], ["Ge", 0.875, 0.1472, 0.382], ["Ge", 0.6356, 0.8656, 0.3887], ["Ge", 0.8811, 0.6256, 0.3856], ["Ge", 0.0123, 0.2645, 0.3435], ["Ge", 0.2549, 0.0008, 0.3442], ["Ge", 0.9999, 0.7529, 0.3427], ["Ge", 0.2564, 0.507, 0.3461], ["Ge", 0.4915, 0.2454, 0.3421], ["Ge", 0.755, 0.0002, 0.3448], ["Ge", 0.5004, 0.7528, 0.3442], ["Ge", 0.7478, 0.4988, 0.3442], ["Ge", 0.125, 0.125, 0.3], ["Ge", 0.375, 0.375, 0.3], ["Ge", 0.125, 0.625, 0.3], ["Ge", 0.375, 0.875, 0.3], ["Ge", 0.625, 0.125, 0.3], ["Ge", 0.875, 0.375, 0.3], ["Ge", 0.625, 0.625, 0.3], ["Ge", 0.875, 0.875, 0.3], ["Ge", 0.0, 0.0, 0.2572], ["Ge", 0.25, 0.25, 0.2572], ["Ge", 0.0, 0.5, 0.2572], ["Ge", 0.25, 0.75, 0.2572], ["Ge", 0.5, 0.0, 0.2572], ["Ge", 0.75, 0.25, 0.2572], ["Ge", 0.5, 0.5, 0.2572], ["Ge", 0.75, 0.75, 0.2572], ["Ge", 0.125, 0.375, 0.2143], ["Ge", 0.375, 0.125, 0.2143], ["Ge", 0.125, 0.875, 0.2143], ["Ge", 0.375, 0.625, 0.2143], ["Ge", 0.625, 0.375, 0.2143], ["Ge", 0.875, 0.125, 0.2143], ["Ge", 0.625, 0.875, 0.2143], ["Ge", 0.875, 0.625, 0.2143], ["Ge", 0.0, 0.25, 0.1715], ["Ge", 0.25, 0.0, 0.1715], ["Ge", 0.0, 0.75, 0.1715], ["Ge", 0.25, 0.5, 0.1715], ["Ge", 0.5, 0.25, 0.1715], ["Ge", 0.75, 0.0, 0.1715], ["Ge", 0.5, 0.75, 0.1715], ["Ge", 0.75, 0.5, 0.1715], ["Ge", 0.125, 0.125, 0.1286], ["Ge", 0.375, 0.375, 0.1286], ["Ge", 0.125, 0.625, 0.1286], ["Ge", 0.375, 0.875, 0.1286], ["Ge", 0.625, 0.125, 0.1286], ["Ge", 0.875, 0.375, 0.1286], ["Ge", 0.625, 0.625, 0.1286], ["Ge", 0.875, 0.875, 0.1286], ["Ge", 0.0032, 0.9983, 0.0856], ["Ge", 0.2563, 0.2427, 0.0844], ["Ge", 0.0013, 0.498, 0.0856], ["Ge", 0.2489, 0.7507, 0.086], ["Ge", 0.4983, 0.0011, 0.0832], ["Ge", 0.749, 0.2489, 0.0847], ["Ge", 0.5015, 0.4952, 0.0866], ["Ge", 0.7526, 0.7454, 0.0866], ["Ge", 0.1269, 0.3693, 0.0444], ["Ge", 0.3823, 0.1292, 0.0356], ["Ge", 0.1299, 0.8757, 0.0418], ["Ge", 0.3719, 0.6197, 0.046], ["Ge", 0.611, 0.3614, 0.0421], ["Ge", 0.8798, 0.1242, 0.0428], ["Ge", 0.6235, 0.8647, 0.0444], ["Ge", 0.8757, 0.6207, 0.0429], ["Ge", 0.0292, 0.2289, 0.9993], ["Ge", 0.2245, 0.0171, 0.994], ["Ge", 0.9801, 0.7699, 0.0015], ["Ge", 0.2723, 0.4734, 0.0035], ["Ge", 0.4845, 0.2697, 0.9855], ["Ge", 0.7747, 0.9668, 0.0043], ["Ge", 0.5185, 0.7118, 0.0034], ["Ge", 0.7219, 0.5145, 0.0044], ["O", 0.4279, 0.1221, 0.5607], ["N", 0.9316, 0.4896, 0.8613], ["La", 0.6539, 0.7195, 0.7891], ["La", 0.285, 0.7237, 0.7268], ["La", 0.4531, 0.4554, 0.7113], ["La", 0.5952, 0.6008, 0.5217], ["La", 0.93, 0.6523, 0.5245], ["N", 0.126, 0.1268, 0.4555], ["La", 0.5493, 0.2058, 0.5152], ["O", 0.9676, 0.302, 0.9565], ["La", 0.9849, 0.2847, 0.6462], ["La", 0.0996, 0.1243, 0.7993], ["O", 0.2112, 0.5238, 0.9544], ["O", 0.307, 0.7442, 0.8696], ["N", 0.6294, 0.1665, 0.6355], ["N", 0.7657, 0.7489, 0.4897], ["O", 0.441, 0.769, 0.9603], ["N", 0.4171, 0.5374, 0.4779], ["O", 0.0896, 0.7962, 0.7404], ["La", 0.4886, 0.2489, 0.8736], ["Al", 0.3943, 0.2495, 0.7875], ["O", 0.2474, 0.9376, 0.9474], ["La", 0.2973, 0.1506, 0.6141], ["O", 0.2077, 0.0542, 0.7418], ["Al", 0.5097, 0.2106, 0.6698], ["O", 0.7526, 0.5717, 0.5656], ["O", 0.1442, 0.9619, 0.8365], ["La", 0.0885, 0.9863, 0.5166], ["O", 0.7945, 0.6446, 0.7152], ["O", 0.1, 0.866, 0.6427], ["O", 0.8509, 0.1198, 0.8941], ["O", 0.8253, 0.6506, 0.9069], ["La", 0.2617, 0.6657, 0.5249], ["La", 0.0501, 0.78, 0.814], ["O", 0.4934, 0.0478, 0.8832], ["O", 0.0747, 0.2032, 0.8671], ["O", 0.0549, 0.3481, 0.8015], ["O", 0.2684, 0.7058, 0.602], ["N", 0.3741, 0.3836, 0.9759], ["O", 0.1449, 0.1891, 0.6787], ["O", 0.4622, 0.7921, 0.6914], ["O", 0.7408, 0.3375, 0.786], ["N", 0.3926, 0.1026, 0.6819], ["N", 0.8459, 0.7484, 0.8196], ["La", 0.9793, 0.5067, 0.9312], ["Al", 0.269, 0.1652, 0.7097], ["N", 0.5204, 0.399, 0.5414], ["O", 0.5231, 0.9216, 0.5936], ["Al", 0.1715, 0.8265, 0.5977], ["O", 0.9463, 0.9641, 0.4625], ["O", 0.0289, 0.7085, 0.9538], ["Al", 0.2057, 0.2849, 0.8667], ["O", 0.8052, 0.4245, 0.6372], ["La", 0.7783, 0.9406, 0.85], ["La", 0.6309, 0.5265, 0.9097], ["La", 0.3844, 0.9211, 0.8376], ["O", 0.6088, 0.523, 0.7539], ["Al", 0.86, 0.797, 0.9243], ["La", 0.7012, 0.8118, 0.6898], ["O", 0.1553, 0.3063, 0.6004], ["La", 0.862, 0.2856, 0.8437], ["O", 0.8956, 0.6689, 0.6264], ["Al", 0.7767, 0.1069, 0.6524], ["O", 0.5868, 0.2959, 0.7081], ["O", 0.3793, 0.8233, 0.7774], ["O", 0.4527, 0.7258, 0.5455], ["N", 0.2487, 0.8495, 0.4838], ["La", 0.7741, 0.439, 0.7155], ["La", 0.2791, 0.4705, 0.6203], ["La", 0.9869, 0.6702, 0.6907], ["La", 0.4614, 0.7456, 0.6217], ["N", 0.673, 0.5559, 0.8376], ["O", 0.4711, 0.114, 0.7846], ["Al", 0.3775, 0.4132, 0.5121], ["N", 0.3137, 0.2782, 0.4892], ["O", 0.4306, 0.4828, 0.8972], ["La", 0.5528, 0.9318, 0.9335], ["Al", 0.8563, 0.5337, 0.6034], ["N", 0.874, 0.8676, 0.9768], ["Al", 0.8631, 0.1067, 0.564], ["O", 0.9745, 0.1794, 0.5359], ["O", 0.8761, 0.1022, 0.8026], ["O", 0.5862, 0.8509, 0.835], ["N", 0.4791, 0.3683, 0.8112], ["N", 0.7019, 0.0928, 0.5512], ["La", 0.5997, 0.385, 0.6093], ["La", 0.769, 0.2289, 0.9459], ["La", 0.0508, 0.0397, 0.9074], ["O", 0.2298, 0.9567, 0.575], ["La", 0.9048, 0.8731, 0.6102], ["O", 0.1249, 0.5846, 0.8035], ["N", 0.9062, 0.1068, 0.6175], ["Al", 0.8252, 0.613, 0.8523], ["N", 0.6532, 0.1367, 0.449], ["N", 0.1934, 0.447, 0.8728], ["N", 0.9298, 0.4785, 0.4775], ["O", 0.6811, 0.3181, 0.8909], ["O", 0.659, 0.9314, 0.7419], ["O", 0.8941, 0.8602, 0.6848], ["La", 0.0794, 0.3466, 0.5334], ["Al", 0.6227, 0.4381, 0.8006], ["La", 0.0387, 0.9957, 0.6974], ["O", 0.2821, 0.2205, 0.8249], ["O", 0.9793, 0.4532, 0.7058], ["O", 0.0737, 0.7798, 0.5579], ["O", 0.7231, 0.8656, 0.9108], ["N", 0.6232, 0.6168, 0.9799], ["O", 0.9004, 0.9555, 0.545], ["Al", 0.6229, 0.0406, 0.5989], ["O", 0.7799, 0.4473, 0.9591], ["Al", 0.3044, 0.421, 0.9218], ["O", 0.3303, 0.5526, 0.7602], ["La", 0.3468, 0.5542, 0.8331], ["La", 0.4095, 0.9323, 0.5336], ["Al", 0.0717, 0.4718, 0.8361], ["La", 0.2485, 0.7368, 0.9336], ["La", 0.1482, 0.4383, 0.7451], ["O", 0.9782, 0.4894, 0.5724], ["O", 0.2216, 0.5512, 0.685], ["O", 0.6859, 0.0502, 0.9699], ["N", 0.1088, 0.6477, 0.4625], ["La", 0.7266, 0.1399, 0.7528], ["O", 0.9544, 0.8681, 0.8882], ["N", 0.1086, 0.1112, 0.9762], ["O", 0.5253, 0.9748, 0.4785], ["La", 0.4537, 0.9729, 0.7336], ["N", 0.4108, 0.3253, 0.6432], ["O", 0.305, 0.2676, 0.9069], ["O", 0.7214, 0.9535, 0.6355], ["Al", 0.786, 0.4436, 0.4576], ["O", 0.5097, 0.5534, 0.6419], ["O", 0.2609, 0.4699, 0.5437], ["N", 0.8522, 0.1544, 0.6997], ["N", 0.666, 0.5541, 0.4478], ["La", 0.7564, 0.9635, 0.4922], ["O", 0.3094, 0.2879, 0.7419]]}, "definitions": "The barrier for holes is the channel's valence edge less the insulator's, and that for electrons is the insulator's conduction edge less the channel's. By our own rule, the glass's valence edge passes over one filled level for every 20 anions, which in oxides usually puts it 0.2 to 0.7 eV under the highest, and with nitrogen can put it further. Its conduction edge passes over up to as many empty levels that are spread over fewer than ten atoms.", "notes_on_the_results": {"why_null": "Most of this design's stacks have no gap, so charge can cross their interfaces and pin the line-up. The mean barriers are left null, as are those of each stack with no gap."}, "run_times": ["r²SCAN and HSE06 on the channel's crystal in our DFT code (8 atoms): 44 s on 16 vCPUs (Intel Xeon).", "melt, quench and vibrations of the glass with PET-MAD, 6 runs (99 atoms): 1,739 to 2,345 s each on 4 vCPUs (AMD EPYC).", "r²SCAN relaxation of the glass in our DFT code, 6 runs (99 atoms): 188 to 431 s each on 16 vCPUs (AMD EPYC).", "levels of the glass in our DFT code, once with HSE06 and twice with dielectric-dependent PBE0, 6 runs (99 atoms): 230 to 363 s each on 16 vCPUs (AMD EPYC).", "melt and quench of the insulator on the channel with PET-MAD, 10 runs (224 atoms): 849 to 2,322 s each on 16 vCPUs (AMD EPYC).", "r²SCAN relaxation of the stack in our DFT code, 10 runs (224 atoms): 417 to 1,387 s each on 16 vCPUs (Intel Xeon)."]}